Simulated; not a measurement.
{"formula": "YF3", "space_group": "Pnma", "property": "phonon-limited carrier mobility", "of": {"carriers": "electrons"}, "method": {"name": "Iterated Boltzmann equation with all phonons and electron–phonon matrix elements in PBEsol at the structure given, dipoles and quadrupoles included, on bands that our own script fitted to HSE06's, without spin–orbit coupling", "program": "ABINIT 10.8.3, and our DFT code for HSE06's bands", "known_error": "It leaves out defects, dopants, polarons and two-phonon scattering, and our tests, in which ten mobilities came out 0.7 to 3.2 times those measured, had no carriers as slow as these."}, "notes": ["The conductivity mass is the harmonic mean over three axes.", "Values without an axis are means over directions.", "The remaining notes are on the crystal's structure and ground state.", "The gap of a halide in r²SCAN is typically 25 to 35% too narrow, by our tests."], "caution": "Some of these results are doubtful; see the notes after them.", "values": {"drift_mobility_300K_cm2_per_V_s": 1.4, "drift_mobility_by_axis_300K_cm2_per_V_s": {"a": 0.32, "b": 1.9, "c": 1.9}, "weighted_mobility_300K_cm2_per_V_s": 27, "diffusion_coefficient_300K_cm2_per_s": 0.036, "momentum_relaxation_time_300K_fs": 2.4, "acoustic_branches_share_of_resistance_to_nearest_5_percent": null, "conductivity_mass_300K_in_electron_masses": 3.0, "conductivity_mass_by_axis_300K_in_electron_masses": {"a": 16, "b": 2.3, "c": 2.0}, "density_of_states_mass_of_all_valleys_300K_in_electron_masses": 7.2, "effective_density_of_states_300K_1e19_per_cm3": 48, "modelled_seebeck_coefficient_at_1e18_per_cm3_300K_microvolt_per_K": -680, "modelled_highest_power_factor_300K_microwatt_per_cm_K2": 2.4, "electronic_permittivity": 2.5, "static_permittivity": 11.9, "highest_phonon_energy_meV": 65}, "structure": {"cell": {"a": 6.378, "b": 6.862, "c": 4.375}, "sites": [["Y", "4c", 0.1311, 0.25, 0.0621], ["F", "4c", 0.4775, 0.25, 0.912], ["F", "8d", 0.1653, 0.5632, 0.8798]], "relaxed_in": "r²SCAN", "starting_structure": "a measured one from the Crystallography Open Database"}, "ground_state": {"method": "r²SCAN", "program": "our DFT code", "energy_above_hull_meV_per_atom": 0, "magnetic_order": "none"}, "notes_on_the_results": {"notes": ["Along at least one direction, the mobility isn't converged.", "At their thermal speed the carriers would travel less than 0.5 nm between collisions, so transport in bands, which the calculation assumes, doesn't hold.", "Of the electrons, 8% lie in one valley at Γ and 92% in one valley at the zone-boundary point k = (0, 0, 0.5) in the cell's reciprocal vectors (2 meV further from the gap). HSE06 can misplace one valley against another by 0.1 eV, which could change the mobility severalfold. The band nearest the gap holds 71% of the electrons, and the next bands hold the rest.", "The acoustic phonons (the three lowest branches) cause about 5% of the resistance, as found by a run with them alone, though its mesh may be too coarse for that to hold.", "The permittivities are PBEsol's, with its gap widened by 2.44 eV, as much as HSE06 widens it between PBEsol's edges. With so large a part from the lattice, this calculation tends to overstate the static permittivity, sometimes twofold or more. 1/ε∞ − 1/ε₀, together with the polar phonons' energy, sets how strongly those of long wavelength scatter. The polar phonons that scatter most may lie below the highest. At shorter wavelengths the scattering keeps more of PBEsol's own screening.", "The Seebeck coefficient and the power factor are from a model with these carriers alone, in which the conductivity is a power of the energy, fitted to the Boltzmann equation's solution. The power factor is the highest within the doping that the model covers, at about 4 × 10²⁰ per cm³. The model leaves out scattering by dopants, screening by their carriers, and phonon drag. In our tests on 19 samples of seven crystals, within the doping that it covers, the model gave 0.3 to 1.4 times the measured Seebeck coefficients, and typically 0.8 times. It gave 1.2 to 6 times four measured power factors. Whether a crystal with so wide a gap can be doped that far isn't calculated. With a third as many wavevectors the power factor is 8% higher.", "With PBEsol's own bands (conductivity mass 3 mₑ) and electronic permittivity (2.7), the mobility would be about the same. With a third as many wavevectors for the carriers, the mobility is 3% higher. That is for the mean. The coarser mesh gives 0.23 along a, 2.1 along b and 2 along c, so the mobility isn't converged in at least one direction. That coarser mesh, or one like it, gave the acoustic phonons' share and the values on PBEsol's own bands, which may be far off, so the share isn't among the values.", "The carriers' mesh leaves some of these values rough, and a second run, on a finer one, gave no result that could be used.", "The Fröhlich coupling constant is roughly 8, by the highest phonon alone, so the electrons may be trapped as polarons and hop. Their mobility would then be far lower than the one calculated."]}, "run_times": {"this_property": ["ABINIT, PBEsol search for band valleys with its ground state (16 atoms): 31 min on 32 vCPUs (Intel Xeon).", "ABINIT, PBEsol DFPT electron–phonon coupling with its ground state and iterative Boltzmann mobilities (16 atoms, 36-point q-mesh, k-meshes up to 8×16×22 near the band edge): 11 h on 60 vCPUs (AMD EPYC).", "ABINIT, PBEsol DFPT electron–phonon coupling with its ground state and iterative Boltzmann mobilities, unfinished (16 atoms, 36-point q-mesh): 20 h on 60 vCPUs (AMD EPYC)."]}}